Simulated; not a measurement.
{"formula": "CaAu2Zn10", "space_group": "Fmmm", "property": "optical response and colour of a metal", "method": {"name": "r²SCAN", "program": "dft", "known_error": "In our tests on 21 metals, its reflectance near 633 nm missed the measured one by 4 percentage points in the median, but by 19 to 28 in copper, TiN and AuAl₂, and in an earlier test by 38 in VN."}, "notes": ["The spectrum is that of independent particles, without local fields or spin–orbit coupling. The free electrons' damping isn't calculated, but taken as 0.1 eV. The transitions between bands are smeared by 0.1 eV, and their lifetimes, which would smooth peaks and dips, are left out.", "A reflectance is a flat surface's at normal incidence, and the colour is that of its mirror reflection in daylight. They and ε are means over polarisations. The film is free-standing and has that mean ε, and the sunlight is AM1.5G. The sphere is far smaller than the wavelength, and a value for a range is a mean over photon energy.", "The lowest plasmon is taken as the first energy at which ε₁ rises through zero with an ε₂ under 2, or under 5 if that zero is sharp. The strongest peak of energy loss can lie far higher. Over 8 eV ε₁ often grazes zero, so the plasmon can be many eV wide, and another zero could have counted. Its energy hasn't been tested against measurement."], "values": {"unscreened_plasma_energy_of_free_electrons_eV": 5.89, "least_unscreened_plasma_energy_over_polarisations_eV": 5.29, "polarisation_of_plasmon_and_onset": "along a", "lowest_plasmon_eV": 10.55, "interband_onset_eV": null, "reflectance_percent": {"450 nm": 66, "550 nm": 72, "633 nm": 76, "650 nm": 76}, "permittivity_at_633_nm": {"ε1": -19, "ε2": 18}, "interband_ε2": {"0.5 eV": 145, "0.75 eV": 92, "1 eV": 54, "1.25 eV": 35, "1.5 eV": 26, "2 eV": 17, "3 eV": 11, "5 eV": 4.1}, "plasmonic_quality_−ε1/ε2_at_633_nm": 1.1, "colour_CIELAB": {"L*": 88, "a*": 1, "b*": 5, "C*": 5}, "sunlight_absorbed_by_an_opaque_piece_percent": 23, "daylight_through_a_10_nm_film_percent": 23, "width_of_hyperbolic_range_eV": 0.0, "absorption_of_a_small_sphere_in_water_um2_per_um3": {"400 to 700 nm": 14, "700 to 1350 nm": 2.4}, "mean_interband_ε2_from_800_to_2500_nm": 64}, "structure": {"cell": {"a": 5.391, "b": 12.349, "c": 12.698}, "sites": [["Ca", "4a", 0, 0, 0], ["Au", "8e", 0.25, 0.25, 0], ["Zn", "8d", 0.25, 0, 0.25], ["Zn", "16m", 0, 0.108, 0.385], ["Zn", "16m", 0, 0.1771, 0.1793]], "relaxed_in": "r²SCAN", "starting_structure": "a calculated one from the Alexandria database"}, "ground_state": {"method": "r²SCAN", "program": "dft", "energy_above_hull_meV_per_atom": 78, "magnetic_order": "none"}, "notes_on_the_results": {"notes": ["The free electrons' plasma energy is 5.89 eV (6.6 along a, 5.8 along b and 5.3 along c). The plasmon is given for light polarised along a, where the crystal conducts best. With the transitions between bands, the lowest plasmon lies at 10.55 eV, where that polarisation's ε₁ rises through zero and ε₂, with the free electrons' part, is 1.2.", "For light polarised along a, the ε₂ of the transitions between bands is already over 1 at 0.3 eV, the lowest energy that is looked at, so no onset is given. A clear window, in which it stays under 1 just above the plasmon, is looked for only where the plasmon lies under 5 eV.", "At 633 nm, depending on the polarisation, it reflects 76% along a, 79% along b and 72% along c, a contrast of 7 points.", "The absorption of a small sphere of it in water has no strong, clear peak between 0.5 and 5 eV, but rises to 119 μm² per μm³ by 5 eV. The sphere's plasmon needs ε₁ near −3.5 and a small ε₂."]}, "run_times": {"this_property": ["r²SCAN single point with independent-particle optics (13 atoms, 375 k-points, 155 bands, k·p interpolation between the k-points): 2.0 min on 4 vCPUs (AMD EPYC)."]}}